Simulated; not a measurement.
{"formula": "ZrTiAuN", "space_group": "Cmcm", "property": "orbital make-up of the electronic states", "method": {"name": "r²SCAN, with Löwdin's projections of the states", "program": "our DFT code", "known_error": "In our tests on 61 crystals, our DFT code and VASP agreed within 0.05 eV on a centre and 1 point on a share nine times in ten, but another choice of orbitals often changes a share by 10 to 60% of itself, and typically moves a centre by 0.1 eV, or by 0.3 for an early metal's d and 0.7 for a metal's p."}, "notes": ["Our DFT code projects the states on free atoms' orbitals, made orthogonal by Löwdin's method, and our own script averages over energy, so counts and shares are approximate.", "A shell's centre is the mean energy of the middle 80% of its filled states, over all its element's atoms, and its marks are the means around their 10% and 90% points. Its count includes its share of the bonds, so a formally empty shell has one too.", "What a shell has below the lowest energy that is counted, as in the 2s bands of N, O and F, is left out, so its count can be short.", "Energies are from the Fermi level, and states are counted down to −12 eV. A shell may have gaps between its marks, so its centre is a mean and needn't be a level. Weight in a distant band can pull a mark far out, and the centre too.", "Densities of states are of both spins, and are converged to about 5%, except beside narrow peaks and in dips. Those at the Fermi level are averaged over about 0.1 eV, so beside a steep edge they take in its tail.", "The rest of the states lies in shells that aren't named, such as most elements' outer s, or in no orbital, as between the atoms. Most metals' empty p shells aren't projected on, so their neighbours' counts and shares take in part of that weight.", "These states are calculated without spin–orbit coupling, which would split Au 5d."], "values": {"filled_shells": {"Zr 4d": {"electrons_per_atom": 2.9, "centre_eV": -2.86, "lower_mark_eV": -6.4, "upper_mark_eV": -0.4}, "Ti 3d": {"electrons_per_atom": 2.7, "centre_eV": -2.67, "lower_mark_eV": -5.9, "upper_mark_eV": -0.4}, "Au 5d": {"electrons_per_atom": 9.5, "centre_eV": -5.13, "lower_mark_eV": -6.5, "upper_mark_eV": -3.7}, "N 2p": {"electrons_per_atom": 4.1, "centre_eV": -5.32, "lower_mark_eV": -6.6, "upper_mark_eV": -4.1}}, "states_at_the_fermi_level_per_eV_per_atom": 0.31, "mean_states_per_eV_per_atom_in_ranges_from_the_fermi_level": {"−1.5 to 0 eV": 0.6, "−0.3 to 0 eV": 0.4, "0 to 0.3 eV": 0.32, "0 to 1.5 eV": 0.54}, "shares_at_the_fermi_level_percent": {"Zr 4d": 39, "Ti 3d": 35, "Au 5d": 4, "N 2p": 3, "the rest": 18}, "states_at_the_fermi_level_per_eV_per_atom_of_its_element": {"Zr 4d": 0.5, "Ti 3d": 0.44, "Au 5d": 0.046, "N 2p": 0.04}}, "structure": {"cell": {"a": 3.153, "b": 17.198, "c": 4.313}, "sites": [["Zr", "4c", 0, 0.1119, 0.25], ["Ti", "4c", 0, 0.2832, 0.25], ["Au", "4c", 0, 0.4505, 0.25], ["N", "4c", 0, 0.7041, 0.25]], "relaxed_in": "r²SCAN", "starting_structure": "a calculated one from the Open Quantum Materials Database"}, "ground_state": {"method": "r²SCAN", "program": "our DFT code", "energy_above_hull_meV_per_atom": 0, "magnetic_order": "none"}, "notes_on_the_results": {"notes": ["Within 1.5 eV of the Fermi level the density of states, per eV and atom and averaged over about 0.1 eV, is highest (0.92) at −1.05 eV. It stays above half of that from −1.43 to −0.38 eV. Within 1.5 eV of the Fermi level it is lowest (0.27) at +0.10 eV."]}, "run_times": {"this_property": ["Our DFT code, r²SCAN single point with density of states (8 atoms, 968 k-points, 6,615-point k-mesh for the density of states): 40 s on 16 vCPUs (AMD EPYC)."]}}